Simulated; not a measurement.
{"formula": "CuGe2P3", "space_group": "Cc", "property": "refractive index and optical absorption", "method": {"name": "r²SCAN by independent particles, moved to HSE06's gap, without excitons, local fields, phonons or spin–orbit coupling", "program": "dft", "known_error": "In our tests on 54 crystals with direct gaps over 1.2 eV, it missed the refractive index measured below the gap by 3% on average, while Abbe numbers were about a quarter too high, and absorption near the edge was often only half the measured."}, "notes": ["The onsets share the error of HSE06's gap. In our tests on 80 compounds of Cu or Ag, HSE06 missed the measured gap by 0.35 eV on average, and was usually too narrow."], "caution": "Some of these results are doubtful; see the notes after them.", "values": {"refractive_index_at_long_wavelengths": 3.74, "electronic_permittivity": 14.0, "refractive_index_at_589_nm": 4.67, "refractive_index_at_589_nm_by_polarisation": {"along c": 4.53, "perpendicular to the bc plane": 4.5, "along b": 5.07}, "birefringence_at_long_wavelengths": 0.137, "birefringence_at_589_nm": 0.571, "abbe_number": null, "onset_of_direct_absorption_at_1_per_μm_eV": 1.22, "onset_above_band_gap_eV": 0.58, "onset_of_direct_absorption_at_10_per_μm_eV": 1.88, "direct_absorption_at_589_nm_per_μm": 25, "efficiency_of_an_ideal_solar_cell_0.5_μm_thick_by_direct_absorption_percent": 13.2}, "structure": {"cell": {"a": 6.535, "b": 11.349, "c": 6.549, "beta": 109.19}, "sites": [["Cu", "4a", 0, 0.0843, 0], ["Ge", "4a", 0.0035, 0.2477, 0.4945], ["Ge", "4a", 0.4823, 0.0823, 0.4929], ["P", "4a", 0.1102, 0.078, 0.3637], ["P", "4a", 0.1194, 0.2469, 0.8781], ["P", "4a", 0.1353, 0.4179, 0.3748]], "relaxed_in": "r²SCAN", "starting_structure": "a calculated one from the Alexandria database"}, "ground_state": {"method": "r²SCAN", "program": "dft", "energy_above_hull_meV_per_atom": 0, "magnetic_order": "none"}, "notes_on_the_results": {"notes": ["Every transition is moved up by 0.47 eV, which makes the least direct gap 1.09 eV, as in HSE06. The band gap in HSE06 is 0.64 eV, and without phonons nothing is absorbed between the two.", "The transition across r²SCAN's least direct gap, at Γ, is allowed: its Kane energy 2|p|²/m is 2.0 eV, as a mean over polarisations.", "Some polarisation reaches 1 per μm at 1.11 eV, and at 1.35 eV all of them do, a spread of 0.23 eV.", "Up to 8 eV, the mean ε₂, smoothed, has peaks of 15 at 3.8 eV and 15 at 5.5 eV.", "Light of 589 nm lies above the direct gap, so the index there is the real part of a complex one, which we haven't tested and which can change fast with the wavelength. The mean index doesn't rise from 656 nm to 486, where it is 4.72 and 4.07, so it has no Abbe number.", "Sunlight (AM1.5G) offers 61.1 mA/cm² above the band gap of 0.64 eV, of which a film 500 nm thick on a mirror, with no reflection at its front, absorbs 40.4. With only the radiative loss of a perfect absorber with that gap, a film's efficiency would be 13.2%. That counts only direct absorption. With so indirect a gap a real film also absorbs with a phonon's help, as silicon does, and could be far more efficient.", "The remaining notes are on the crystal's structure and ground state.", "In r²SCAN, a gap as narrow as this crystal's is often half the real one, or less."]}, "run_times": {"this_property": ["HSE06 single point with band energies (12 atoms, 4×4×4 k-mesh, bands at 2 k-points): 79 s on 16 vCPUs (AMD EPYC).", "r²SCAN single point with independent-particle optics, 2 runs (12 atoms, 160 k-points): 43 s (1 k-point for the optics, 18 empty bands) and 19 min (46 empty bands) on 4 vCPUs (Intel Xeon).", "Together these used 99 vCPU-minutes."]}}